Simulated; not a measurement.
{"formula": "Na3Bi2ScSe6", "space_group": "C2/m", "property": "electric field gradients and quadrupole couplings", "method": {"name": "r²SCAN+rVV10", "program": "dft", "known_error": "In our tests on 74 crystals, 83 quadrupole couplings of various elements lay typically 10% from the measured ones, and within 25% four times in five, though small ones can be far off."}, "notes": ["The gradients are for atoms at rest. Vzz is the tensor's principal value of largest size. A coupling is the size of eQVzz/h, for the isotope's tabulated quadrupole moment Q (Stone, IAEA, INDC(NDS)-0833, 2021, and for Bi arXiv:2503.19488). A site's number counts its element's sites in the structure's order. The gradients are calculated with harder PAW data than usual, which can change the gradients at elements other than Bi by about a tenth.", "Spin–orbit coupling is left out, which can move the gradients at and beside Bi. In our tests it moved some heavy elements' by next to nothing, and Bi's in Bi₂Se₃ by over half.", "The remaining notes are on the crystal's structure and ground state.", "Without spin–orbit coupling, the gap in r²SCAN+rVV10 of a compound of Pb, Bi or Po can be far wider than the real one, as it is in PbTe and Bi₂Te₃.", "With spin–orbit coupling a gap in r²SCAN+rVV10 is usually too narrow, so it needn't be nearer the real one than the gap without."], "values": {"sites": {"Na1": {"Vzz_1e21_V_per_m2": 0.36, "asymmetry": 0.72, "isotope": "23Na", "quadrupole_coupling_size_MHz": 0.906, "highest_NQR_line_MHz": 0.49}, "Na2": {"Vzz_1e21_V_per_m2": -0.184, "asymmetry": 0.07, "isotope": "23Na", "quadrupole_coupling_size_MHz": 0.463, "highest_NQR_line_MHz": 0.231}, "Bi": {"Vzz_1e21_V_per_m2": -0.98, "asymmetry": 0.64, "Vzz_axis": "at 51° to its shortest bond (to Se)", "isotope": "209Bi", "quadrupole_coupling_size_MHz": 9.97, "highest_NQR_line_MHz": 1.61}, "Sc": {"Vzz_1e21_V_per_m2": 0.065, "asymmetry": 0.72, "isotope": "45Sc", "quadrupole_coupling_size_MHz": 0.346, "highest_NQR_line_MHz": 0.07}, "Se1": {"Vzz_1e21_V_per_m2": -10.9, "asymmetry": 0.18}, "Se2": {"Vzz_1e21_V_per_m2": -9.92, "asymmetry": 0.13}}}, "structure": {"cell": {"a": 7.114, "b": 12.331, "c": 7.287, "beta": 109.09}, "sites": [["Na", "2a", 0, 0, 0], ["Na", "4g", 0, 0.3252, 0], ["Bi", "4h", 0, 0.1654, 0.5], ["Sc", "2d", 0, 0.5, 0.5], ["Se", "4i", 0.2646, 0, 0.7342], ["Se", "8j", 0.2349, 0.3429, 0.733]], "relaxed_in": "r²SCAN+rVV10", "starting_structure": "a calculated one from the Alexandria database"}, "ground_state": {"method": "r²SCAN+rVV10", "program": "dft", "energy_above_hull_meV_per_atom": 9, "magnetic_order": "none"}, "notes_on_the_results": {"notes": ["By Löwdin's projections, Bi's p orbital along the axis of Vzz holds 0.76 electrons, and the two across it 0.75 each on average. These counts move charge from anions to cations, so they compare only between sites with like neighbours, and to about 0.03 electron. In our tests an imbalance of under 0.2 electron followed the gradient poorly."]}, "run_times": {"this_property": ["r²SCAN+rVV10 single point with electric field gradients (12 atoms, 135 k-points, 800 eV cutoff): 39 s on 16 vCPUs (Intel Xeon).", "r²SCAN+rVV10 single point (12 atoms, 135 k-points): 15 s on 16 vCPUs (Intel Xeon).", "Together these used 14 vCPU-minutes."]}}